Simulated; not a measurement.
{"material": "amorphous SiO₂/largely crystalline HfO₂ with an oxide layer of 75% Al and 25% La", "family": "dipole layers between amorphous silica and largely crystalline hafnia", "design": {"dopant": "Al", "codopant": "La", "share": 25}, "added_cations_1e14_per_cm2": {"Al": 5.44, "La": 1.81}, "method": "Learned potentials made this structure. NEP89 quenched the two films, and PET-MAD relaxed them, and then, with every mass set to 25 u, melted the middle of the stack at 5000 K, held it at 3200 K for 4.5 ps, cooled it to 1400 K in 9 ps and then to 100 K, and relaxed it. r²SCAN at 500 eV (PAW, Γ point, dipole correction) then relaxed it for up to 12 steps, towards 0.12 eV/Å. Atoms tagged 0 stayed where the potentials put them, and those tagged 2 moved as one body. The undoped stacks' and crystalline oxides' values were calculated beforehand in the DFT code, with the same PAW files. A threshold shift is the vacuum step of a blank, which is the same stack with a layer of HfO₂, less this stack's.", "check_against_measurements": "This method missed its check: for six elements, differences between mean shifts were 0.32 V off, where 0.25 was allowed and predicting no change gives 0.44. That supports a large change's direction, and not its size. The other quantities are unchecked. Measured with Al alone, in other stacks: +40 mV for each 10¹⁴/cm² (Suarez-Segovia et al., IEEE Electron Device Letters), and +0.12 V for 0.56 nm of its oxide (Zheng et al., IEEE Transactions on Electron Devices, 2022).", "limits": "There is no silicon channel, gate metal or fixed charge, and the layer was put at the interface by hand. The potentials have no explicit long-range electrostatics. PET-MAD's energies favour large dipoles more than r²SCAN's do, so it probably exaggerates differences between layers. The slab's free faces can set its gap. The melt's height is fixed by an assumed volume for each oxide, which the added thickness mostly repeats.", "note": "This is one small glass. Its step scatters from glass to glass by 0.6 to 1.2 V, depending on the layer, so only the mean of many is a prediction. A state's shares are as the DFT code divides it among the atoms, and another division would give other shares.", "zero_of_the_shifts": "The blank only adds HfO₂ to HfO₂, which should shift nothing, yet its vacuum step lies 0.26 ± 0.05 V from that of the stack with no layer, for an unknown cause. So the zero of these shifts is unsure by about that much, and those from the blank were mostly more negative than the measured ones. This layer's mean shift is negative from the blank and positive from the stack with no layer, so the calculation doesn't show which way it moves a threshold.", "threshold_shift_of_all_cells_V": {"mean": -0.22, "standard_error": 0.081, "cells": 126, "mean_from_the_stack_with_no_layer": 0.052}, "r2SCAN": {"vacuum_step_hafnia_less_silica_eV": -0.025, "slab_gap_eV": 3.716, "highest_filled_state_shares": {"O": 0.96, "Si": 0.0, "Hf": 0.04, "Al": 0.0, "La": 0.0}, "lowest_empty_state_shares": {"O": 0.22, "Si": 0.05, "Hf": 0.04, "Al": 0.01, "La": 0.68}, "threshold_shift_V": -1.121, "largest_force_left_eV_per_angstrom": 0.073, "dopants": {"Al": {"effective_coordination_number": 4.07, "oxygen_bond_angstrom": 1.772, "share_of_its_oxygens_on_Si": 0.35, "share_of_its_oxygens_on_Hf": 0.74}, "La": {"effective_coordination_number": 5.55, "oxygen_bond_angstrom": 2.46, "share_of_its_oxygens_on_Si": 0.83, "share_of_its_oxygens_on_Hf": 0.33}}, "Si_O_Si_bridges": 40, "oxygens_on_one_Si": 16, "O_O_bonds": 0}, "structure_from_the_learned_potentials": {"cell_angstrom": [10.5, 10.5, 29.0], "elements": "O O O O O O O O O Si O O Si Si O Si Si Si O O O O O O O Si O O O O O Si O O O O O O O O O O Si Si Si O Si O O O Si O O O Si Si O O Si Si Si O Si O Si Si O O Si O Si Si O Hf O O Hf Hf Hf O O Hf Hf O O O O Hf O O O O Hf Hf Hf Hf Hf O O O O Hf Hf O O O Hf O Hf O O O Hf Hf O O Hf O O Hf O Hf O O O Hf Hf O O O O O O Hf O O O O O O O O O O O O O Al O Al Al Al Al O O Al La O O O O La O O", "tags": "01101110110101000101001000100111001000011100110111111101000100000100111121112212122111121122111111222112222212221121222222121221111122122212111111111111111111111111", "positions_angstrom": [[2.528, 2.356, 7.948], [2.368, 7.878, 11.161], [0.092, 6.542, 11.872], [9.384, 2.866, 5.675], [2.07, 0.383, 11.777], [9.892, 0.01, 10.775], [0.688, 9.011, 15.892], [5.701, 1.542, 8.333], [4.085, 1.922, 10.577], [2.659, 8.547, 9.681], [9.777, 0.232, 5.945], [4.645, 6.161, 9.837], [1.121, 2.605, 8.722], [2.05, 9.901, 16.016], [4.651, 5.591, 5.405], [5.046, 5.304, 8.56], [5.757, 1.38, 6.72], [8.8, 9.608, 9.86], [10.267, 6.33, 7.761], [8.941, 2.601, 12.114], [6.161, 8.542, 8.063], [0.676, 4.146, 8.565], [6.854, 9.12, 12.977], [8.3, 8.687, 6.393], [2.06, 7.514, 8.546], [2.782, 2.344, 6.329], [3.22, 2.239, 13.076], [6.246, 7.569, 5.62], [6.214, 5.723, 7.528], [2.329, 5.286, 11.894], [1.677, 9.868, 9.506], [6.418, 7.672, 12.362], [2.756, 3.814, 5.641], [6.211, 10.37, 6.246], [6.638, 2.153, 10.824], [10.495, 1.789, 7.88], [9.468, 9.701, 8.399], [2.093, 6.323, 6.236], [4.251, 1.66, 6.107], [4.2, 9.167, 9.58], [1.041, 2.015, 10.224], [8.893, 8.105, 10.316], [6.706, 8.83, 6.566], [8.045, 3.649, 6.262], [5.986, 10.434, 13.289], [6.816, 3.919, 12.858], [3.29, 5.213, 6.224], [3.832, 4.568, 17.49], [1.781, 7.037, 13.773], [7.176, 10.027, 9.868], [3.518, 1.124, 11.902], [5.454, 3.899, 9.398], [6.875, 1.304, 13.28], [0.71, 2.531, 14.037], [1.117, 7.121, 7.275], [7.365, 2.506, 12.234], [1.428, 1.684, 5.68], [7.371, 4.934, 5.433], [9.78, 4.975, 8.527], [0.967, 0.358, 10.567], [6.162, 5.963, 5.922], [6.855, 2.518, 6.285], [9.676, 9.382, 6.829], [8.59, 4.231, 7.702], [10.389, 1.69, 6.249], [5.872, 8.96, 9.592], [3.717, 4.89, 7.754], [0.492, 8.458, 6.583], [1.667, 6.766, 12.136], [9.262, 5.22, 10.059], [5.466, 2.323, 9.726], [2.23, 1.984, 14.397], [3.63, 9.118, 23.595], [6.742, 1.471, 15.856], [8.873, 0.626, 15.502], [7.472, 1.888, 17.693], [1.881, 2.717, 23.164], [1.882, 7.966, 23.162], [9.896, 2.391, 15.616], [7.133, 6.677, 23.531], [8.78, 3.193, 19.398], [3.63, 5.302, 22.064], [5.381, 7.965, 23.163], [7.217, 8.804, 16.276], [7.101, 0.311, 19.944], [7.906, 5.059, 17.837], [3.419, 9.02, 15.816], [0.134, 0.052, 22.064], [6.198, 7.486, 18.633], [1.432, 3.645, 18.776], [0.129, 3.867, 23.588], [5.38, 9.432, 21.775], [1.596, 1.598, 18.783], [5.365, 0.985, 19.115], [3.59, 6.915, 15.019], [0.194, 6.192, 15.332], [9.199, 9.321, 16.406], [9.598, 5.099, 13.928], [0.132, 6.678, 23.531], [3.632, 1.427, 23.537], [1.882, 4.181, 21.773], [10.087, 4.309, 18.289], [4.816, 8.015, 19.807], [8.883, 9.436, 21.771], [1.883, 1.455, 21.583], [8.884, 6.707, 21.577], [8.881, 2.715, 23.157], [0.132, 9.119, 23.588], [7.118, 6.769, 16.806], [7.128, 3.866, 23.584], [5.378, 1.453, 21.577], [7.132, 1.426, 23.528], [8.87, 1.083, 19.275], [2.357, 5.861, 18.418], [5.381, 6.704, 21.579], [9.241, 7.163, 16.232], [5.379, 2.716, 23.158], [8.88, 4.184, 21.77], [8.887, 1.456, 21.575], [0.13, 5.301, 22.062], [1.884, 6.703, 21.579], [7.131, 0.05, 22.062], [10.416, 4.428, 16.297], [3.631, 3.868, 23.59], [5.469, 2.864, 15.874], [7.13, 5.301, 22.062], [3.631, 0.05, 22.068], [0.402, 5.995, 18.85], [7.634, 6.586, 12.294], [8.113, 3.078, 15.162], [10.307, 2.068, 17.57], [4.22, 9.997, 19.77], [1.884, 9.43, 21.771], [8.882, 7.968, 23.159], [5.817, 3.204, 19.18], [3.631, 6.676, 23.534], [0.131, 1.426, 23.534], [5.379, 4.182, 21.768], [6.996, 5.717, 15.191], [7.132, 9.117, 23.588], [3.57, 2.086, 19.125], [3.23, 7.545, 18.825], [2.06, 6.32, 16.311], [0.234, 0.638, 19.903], [2.045, 0.423, 14.72], [2.035, 0.288, 17.368], [2.687, 2.798, 15.67], [7.321, 3.529, 18.426], [5.057, 7.102, 13.084], [4.046, 3.86, 15.887], [5.331, 9.22, 16.232], [8.997, 6.644, 11.138], [4.173, 3.752, 19.036], [9.119, 9.928, 18.169], [5.168, 7.395, 16.153], [7.844, 4.618, 14.211], [4.666, 5.066, 11.905], [6.082, 7.959, 10.812], [5.607, 10.41, 14.853], [3.607, 5.129, 19.945], [4.673, 0.075, 12.348], [0.19, 3.941, 12.056], [4.005, 5.055, 14.588], [5.497, 0.181, 17.288]]}, "structure_after_r2SCAN": {"cell_angstrom": [10.5, 10.5, 29.0], "elements": "O O O O O O O O O Si O O Si Si O Si Si Si O O O O O O O Si O O O O O Si O O O O O O O O O O Si Si Si O Si O O O Si O O O Si Si O O Si Si Si O Si O Si Si O O Si O Si Si O Hf O O Hf Hf Hf O O Hf Hf O O O O Hf O O O O Hf Hf Hf Hf Hf O O O O Hf Hf O O O Hf O Hf O O O Hf Hf O O Hf O O Hf O Hf O O O Hf Hf O O O O O O Hf O O O O O O O O O O O O O Al O Al Al Al Al O O Al La O O O O La O O", "tags": "01101110110101000101001000100111001000011100110111111101000100000100111121112212122111121122111111222112222212221121222222121221111122122212111111111111111111111111", "positions_angstrom": [[2.528, 2.356, 7.948], [2.52, 7.949, 11.127], [0.287, 6.595, 11.738], [9.384, 2.866, 5.675], [2.22, 0.394, 11.725], [9.993, -0.02, 10.777], [1.106, 9.156, 15.684], [5.701, 1.542, 8.333], [4.163, 1.912, 10.47], [2.728, 8.57, 9.632], [9.777, 0.232, 5.945], [4.652, 6.185, 9.811], [1.121, 2.605, 8.722], [2.484, 9.998, 15.828], [4.651, 5.591, 5.405], [5.046, 5.304, 8.56], [5.757, 1.38, 6.72], [8.855, 9.616, 9.877], [10.267, 6.33, 7.761], [9.155, 2.617, 11.874], [6.161, 8.542, 8.063], [0.676, 4.146, 8.565], [7.109, 9.228, 12.764], [8.3, 8.687, 6.393], [2.06, 7.514, 8.546], [2.782, 2.344, 6.329], [3.457, 2.351, 12.907], [6.246, 7.569, 5.62], [6.214, 5.723, 7.528], [2.516, 5.318, 11.793], [1.743, 9.89, 9.457], [6.608, 7.752, 12.304], [2.756, 3.814, 5.641], [6.211, 10.37, 6.246], [6.748, 2.208, 10.746], [10.495, 1.789, 7.88], [9.468, 9.701, 8.399], [2.093, 6.323, 6.236], [4.251, 1.66, 6.107], [4.26, 9.201, 9.552], [1.103, 2.005, 10.211], [8.949, 8.111, 10.307], [6.706, 8.83, 6.566], [8.045, 3.649, 6.262], [6.225, 10.517, 13.138], [7.087, 3.992, 12.722], [3.29, 5.213, 6.224], [4.314, 4.716, 17.238], [2.021, 7.05, 13.672], [7.225, 10.031, 9.868], [3.67, 1.14, 11.819], [5.514, 3.927, 9.373], [7.125, 1.381, 13.146], [0.992, 2.56, 13.91], [1.117, 7.121, 7.275], [7.591, 2.576, 12.085], [1.428, 1.684, 5.68], [7.371, 4.934, 5.433], [9.78, 4.975, 8.527], [1.063, 0.352, 10.561], [6.162, 5.963, 5.922], [6.855, 2.518, 6.285], [9.676, 9.382, 6.829], [8.59, 4.231, 7.702], [10.389, 1.69, 6.249], [5.922, 8.966, 9.59], [3.717, 4.89, 7.754], [0.492, 8.458, 6.583], [1.854, 6.792, 12.051], [9.299, 5.232, 10.055], [5.54, 2.358, 9.696], [2.535, 2.102, 14.27], [4.249, 9.218, 23.316], [7.113, 1.52, 15.641], [9.237, 0.696, 15.261], [7.992, 2.012, 17.4], [2.5, 2.817, 22.886], [2.501, 8.066, 22.883], [10.209, 2.466, 15.5], [7.752, 6.777, 23.252], [9.277, 3.266, 19.163], [4.25, 5.402, 21.785], [6.001, 8.065, 22.884], [7.63, 8.852, 16.01], [7.678, 0.421, 19.678], [8.413, 5.186, 17.651], [3.818, 9.075, 15.619], [0.754, 0.152, 21.785], [6.717, 7.638, 18.423], [1.966, 3.718, 18.522], [0.748, 3.968, 23.309], [5.999, 9.532, 21.496], [2.166, 1.685, 18.588], [5.925, 1.119, 18.928], [3.972, 7.023, 14.916], [0.59, 6.229, 15.17], [9.613, 9.399, 16.143], [9.888, 5.15, 13.765], [0.751, 6.778, 23.252], [4.252, 1.528, 23.258], [2.501, 4.281, 21.494], [10.61, 4.396, 18.151], [5.353, 8.151, 19.611], [9.503, 9.536, 21.492], [2.503, 1.555, 21.304], [9.504, 6.807, 21.298], [9.5, 2.815, 22.879], [0.751, 9.219, 23.31], [7.561, 6.849, 16.631], [7.748, 3.966, 23.305], [5.997, 1.553, 21.298], [7.752, 1.526, 23.249], [9.454, 1.158, 19.014], [2.856, 6.0, 18.289], [6.0, 6.804, 21.3], [9.66, 7.237, 16.028], [5.999, 2.816, 22.879], [9.5, 4.284, 21.491], [9.506, 1.556, 21.296], [0.75, 5.401, 21.784], [2.503, 6.803, 21.3], [7.751, 0.15, 21.783], [10.799, 4.49, 16.139], [4.251, 3.969, 23.312], [5.789, 2.873, 15.618], [7.75, 5.401, 21.784], [4.251, 0.151, 21.789], [0.919, 6.021, 18.876], [7.789, 6.637, 12.283], [8.448, 3.15, 14.961], [10.796, 2.103, 17.397], [4.744, 10.148, 19.576], [2.503, 9.53, 21.492], [9.502, 8.068, 22.88], [6.344, 3.314, 18.897], [4.25, 6.776, 23.256], [0.751, 1.527, 23.256], [5.998, 4.282, 21.489], [7.292, 5.75, 15.071], [7.751, 9.217, 23.309], [4.124, 2.207, 18.862], [3.777, 7.676, 18.605], [2.412, 6.41, 16.206], [0.803, 0.674, 19.648], [2.514, 0.529, 14.545], [2.566, 0.372, 17.175], [2.994, 2.966, 15.503], [7.853, 3.626, 18.167], [5.251, 7.268, 13.08], [4.428, 3.943, 15.665], [5.767, 9.272, 16.083], [9.146, 6.663, 11.128], [4.711, 3.868, 18.742], [9.592, 10.002, 17.894], [5.553, 7.456, 16.036], [8.142, 4.683, 14.071], [4.87, 5.122, 11.908], [6.163, 7.913, 10.761], [5.923, 10.452, 14.704], [4.197, 5.235, 19.682], [4.872, 0.137, 12.25], [0.411, 3.976, 11.935], [4.324, 5.133, 14.366], [6.009, 0.245, 17.114]]}, "run_times": ["melt and quench of 2 cells with the learned potential PET-MAD, 64 runs (164 atoms): 3,128 to 5,920 s each on 4 vCPUs (AMD EPYC).", "r²SCAN relaxation, 128 runs (164 atoms): 128 to 1,549 s each on 16 vCPUs (AMD EPYC, Intel Xeon).", "HSE06 single point, 4 runs (164 atoms): 584 to 747 s each on 16 vCPUs (Intel Xeon)."]}